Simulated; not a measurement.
{"formula": "InNbS2", "space_group": "P-6m2", "property": "electric field gradients and quadrupole couplings", "method": {"name": "r²SCAN", "program": "dft", "known_error": "In our tests on 74 crystals, 83 quadrupole couplings of various elements lay typically 10% from the measured ones, and within 25% four times in five, though small ones can be far off."}, "notes": ["The gradients are for atoms at rest. Vzz is the tensor's principal value of largest size. A coupling is the size of eQVzz/h, for the isotope's tabulated quadrupole moment Q (Stone, IAEA, INDC(NDS)-0833, 2021).", "Spin–orbit coupling is left out, which can move the gradients at and beside In. In our tests it moved some heavy elements' by next to nothing, and Bi's in Bi₂Se₃ by over half."], "caution": "Some of these results are doubtful; see the notes after them.", "values": {"sites": {"In": {"Vzz_1e21_V_per_m2": 3.61, "asymmetry": 0.0, "Vzz_axis": "along c (towards a neighbouring S)", "isotope": "115In", "quadrupole_coupling_size_MHz": 67.3, "highest_NQR_line_MHz": 11.2}, "Nb": {"Vzz_1e21_V_per_m2": -4.89, "asymmetry": 0.0, "isotope": "93Nb", "quadrupole_coupling_size_MHz": 37.8, "highest_NQR_line_MHz": 6.31}, "S": {"Vzz_1e21_V_per_m2": 1.32, "asymmetry": 0.0, "isotope": "33S", "quadrupole_coupling_size_MHz": 2.22, "highest_NQR_line_MHz": 1.11}}}, "structure": {"cell": {"a": 3.324, "c": 8.716}, "sites": [["In", "1a", 0, 0, 0], ["Nb", "1d", "1/3", "2/3", 0.5], ["S", "2g", 0, 0, 0.3212]], "relaxed_in": "r²SCAN", "starting_structure": "a calculated one from the Materials Project"}, "ground_state": {"method": "r²SCAN", "program": "dft", "energy_above_hull_meV_per_atom": 0, "magnetic_order": "none"}, "notes_on_the_results": {"notes": ["By Löwdin's projections, In's p orbital along the axis of Vzz holds 0.45 electrons, and the two across it 0.58 each on average. These counts move charge from anions to cations, so they compare only between sites with like neighbours, and to about 0.03 electron. So small an imbalance says little about the gradient.", "At Nb and S, a coarser mesh of k-points may change the gradient by up to a quarter, or by 0.04 × 10²¹ V/m² where it is small."]}, "run_times": {"this_property": ["r²SCAN single point with electric field gradients (4 atoms, 15,028 k-points): 16 s on 16 vCPUs (AMD EPYC).", "r²SCAN single point with electric field gradients (4 atoms, 6,250 k-points): 13 s on 4 vCPUs (AMD EPYC).", "r²SCAN single point (4 atoms, 3,200 k-points): 12 s on 4 vCPUs (AMD EPYC).", "Together these used 5.9 vCPU-minutes."]}}